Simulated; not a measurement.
{"formula": "Tl3Pu2VSe6", "space_group": "C2/m", "property": "plasma frequency and Fermi velocity", "method": {"name": "r²SCAN+rVV10", "program": "The DFT code and BoltzTraP2 26.3.1", "known_error": "In our tests on 28 metals, its plasma frequencies missed the measured ones by 13% in the median and were mostly too high, most of all in the magnets Fe and FeSn, at 1.7 and 2.6 times the measured."}, "notes": ["BoltzTraP2 interpolated the bands from 10564 irreducible k-points. The sums over the Fermi surface are at 300 K, without spin–orbit coupling. The plasma frequency is Drude's, unscreened. All electrons are taken to have one mean free path λ, which isn't calculated. Correlations that make electrons heavier are left out.", "In reality an actinide's 5f bands are much changed by spin–orbit coupling and by correlation, which are left out, so these figures are only a rough guide wherever those bands reach the Fermi level.", "These are the figures of the magnetic order that is given, and can change much with that order.", "The remaining notes are on the crystal's structure and ground state.", "A partly filled 5f shell has several states in r²SCAN, and a calculation can end in one that is up to 0.1 eV per atom above the lowest, with another gap and another ranking of the magnetic orders.", "r²SCAN puts the filled 5f levels of plutonium too high and the empty ones too low, which can close a gap, and then makes its magnetic order unreliable.", "Without a U, r²SCAN+rVV10 can turn an insulating sulfide or selenide with moments into a metal, as r²SCAN did GaV₄S₈ in our tests, though most such metals had no gap in HSE06 either.", "r²SCAN+rVV10 can give a metal moments that are too large, or that the real one lacks, and can choose the wrong order."], "caution": "Some of these results are doubtful; see the notes after them.", "values": {"plasma_frequency_eV": 0.35, "rms_fermi_velocity_1e5_m_per_s": 0.86, "resistivity_times_mean_free_path_1e-16_ohm_m2": 405, "lowest_plasma_frequency_eV": 0.2, "highest_plasma_frequency_eV": 0.49, "resistivity_times_mean_free_path_along_best_axis_1e-16_ohm_m2": 223, "resistivity_times_mean_free_path_along_worst_axis_1e-16_ohm_m2": null, "spin_polarisation_of_current_percent": 100}, "structure": {"cell": {"a": 7.126, "b": 12.085, "c": 7.979, "beta": 106.49}, "sites": [["Tl", "2a", 0, 0, 0], ["Tl", "4g", 0, 0.3272, 0], ["Pu", "4h", 0, 0.1659, 0.5], ["V", "2d", 0, 0.5, 0.5], ["Se", "4i", 0.2587, 0, 0.7079], ["Se", "8j", 0.222, 0.3433, 0.6983]], "relaxed_in": "r²SCAN+rVV10", "starting_structure": "a calculated one from the Alexandria database"}, "ground_state": {"method": "r²SCAN+rVV10", "program": "dft", "energy_above_hull_meV_per_atom": 28, "magnetic_order": "ferromagnetic", "kind_of_order_is_decided_in_this_method": false}, "notes_on_the_results": {"notes": ["The plasma frequency is 0.49 eV at 9° from a, 0.28 along b and 0.20 at 9° from the normal to the ab plane, with a root mean square of 0.35.", "The resistivity times λ is 223 × 10⁻¹⁶ Ω m² at 8° from a, 511 along b and 1000 at 8° from the normal to the ab plane, with a harmonic mean of 405. A product of over 999 isn't given as a value, since it is only rough, and the k-mesh's noise can make it far too low.", "The mean plasma frequency is 0.35 eV for the majority spin and 0.00 eV for the minority spin, which add in squares. In these sums the two spins have 0.17 and 0.00 states per eV and atom. With one relaxation time, the current's spin polarisation is 100%, in favour of the majority spin.", "In this method it has few carriers, whose number rests on a slight overlap of the bands, so these figures are only rough.", "The remaining notes are on the crystal's structure and ground state.", "The ground state's moments on plutonium are the spins alone, without the orbital moments that spin–orbit coupling brings. The real moments on plutonium, and their order, may be quite different, or they may vanish.", "The magnetic order is undecided, since the lowest states are too close to rank with confidence.", "Spin–orbit coupling takes the ground state's density of states at the Fermi level from 0.27 to 0.33 per eV per atom."]}, "run_times": {"this_property": ["r²SCAN+rVV10 single point with band energies, 37 runs (12 atoms, 294 k-points, spin-polarised): from 3.0 min (bands at 193 k-points) to 11 min (bands at 556 k-points) on 16 vCPUs, summing to 3.8 h.", "BoltzTraP2, band interpolation and Boltzmann transport, 4 runs (12 atoms): from 2 s (8 bands, 72 irreducible k-points) to 8 s (10 bands, 1,378 irreducible k-points) on 4 vCPUs (AMD EPYC), summing to 15 s.", "BoltzTraP2, band interpolation and Boltzmann transport, 2 runs (12 atoms, 10 bands): 34 s (3,876 irreducible k-points) and 4.5 min (10,564 irreducible k-points) on 32 vCPUs (AMD EPYC).", "Together these used 64 vCPU-hours."]}}